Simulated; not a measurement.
{"formula": "HfTi12Sn3", "space_group": "Pmmm", "property": "relaxed structure and formation energy", "method": {"name": "r²SCAN", "program": "dft", "known_error": "On alloys and other crystals with few anions or none in our tests, it missed measured formation enthalpies by 0.05 eV per atom and volumes by 1.5% on average. Its competing phases and elements may have used any of our builds. Put on one zero, their energies agreed within 0.13 meV per atom in nine of ten, but about one magnetic run in fifty ended in another state."}, "notes": ["A learned potential took the relaxation's first steps, and DFT finished it. No distortion of lower symmetry was looked for, except any that an order of spins or orbitals brings, so the crystal may be unstable against one.", "The values with spin–orbit coupling rest on a further run, with no atom moved and the spins started along c. All the others leave it out.", "The hull is built from a list of measured and predicted phases of these elements, in the same method. Most of those were relaxed by a learned potential and then loosely by DFT, which in a few left the potential's cell as it was.", "In our tests the cohesive energies of 22 transition metals missed by 0.4 eV per atom on average, and a compound carries its elements' errors in proportion.", "The states at the Fermi level are averaged over about 0.1 eV.", "A label such as Ti1 counts that element's sites, in the structure's order.", "The formation energy is relative to hcp Hf, ω-Ti (lower in r²SCAN than its usual form) and grey Sn.", "Our list of phases has no other structure of this formula, so none was compared.", "r²SCAN puts grey tin, the reference for Sn, about 0.1 eV per atom too far below white tin, the metal (against the real difference in Mehl et al., arXiv:2010.07168). So a metal's formation energy can be about 0.1 eV too high for each Sn atom, as our fit to measured intermetallics also finds, with a wide scatter. That changes its energy above the hull only where elemental Sn is a competing phase.", "r²SCAN can give a metal moments that are too large, or that the real one lacks, and can choose the wrong order."], "caution": "Some of these results are doubtful; see the notes after them.", "structure": {"cell": {"a": 5.258, "b": 5.297, "c": 10.517}, "sites": [["Hf", "1a", 0, 0, 0], ["Ti", "2k", 0.249, 0.5, 0], ["Ti", "2l", 0.2528, 0.5, 0.5], ["Ti", "2s", 0.5, 0, 0.1313], ["Ti", "2s", 0.5, 0, 0.3788], ["Ti", "4u", 0, 0.252, 0.2473], ["Sn", "1c", 0, 0, 0.5], ["Sn", "2t", 0.5, 0.5, 0.2524]], "relaxed_in": "r²SCAN", "before_relaxation": {"source": "a calculated one from the Alexandria database", "space_group": "Pmmm", "cell": {"a": 5.244, "b": 5.255, "c": 10.496}, "sites": [["Hf", "1a", 0, 0, 0], ["Ti", "2k", 0.2465, 0.5, 0], ["Ti", "2l", 0.249, 0.5, 0.5], ["Ti", "2s", 0.5, 0, 0.13], ["Ti", "2s", 0.5, 0, 0.3811], ["Ti", "4u", 0, 0.2496, 0.2477], ["Sn", "1c", 0, 0, 0.5], ["Sn", "2t", 0.5, 0.5, 0.2526]]}}, "values": {"formation_energy_eV_per_atom": -0.212, "energy_above_hull_meV_per_atom": 49, "cohesive_energy_eV_per_atom": 4.73, "band_gap_eV": 0.0, "states_at_fermi_level_per_eV_per_atom": 0.74, "unenhanced_sommerfeld_coefficient_mJ_per_K2_per_mol_of_atoms": 1.75, "density_g_per_cm3": 6.29, "volume_Å3_per_atom": 18.31, "magnetic_order": "antiferromagnetic", "kind_of_order_is_decided_in_this_method": false, "net_moment_μB_per_formula_unit": 0.0, "formation_energy_with_spin_orbit_eV_per_atom": -0.214, "band_gap_with_spin_orbit_eV": 0.0, "states_at_fermi_level_with_spin_orbit_per_eV_per_atom": 0.75, "dimensions_of_bonding": 3, "is_polar": false, "nearest_neighbours_Å": {"Ti–Ti": 2.55, "Ti–Sn": 2.91, "Hf–Ti": 2.92}, "neighbours": {"Hf": "12 Ti (4 at 2.92, 4 at 2.95 and 4 at 2.97 Å) [icosahedron]", "Ti1 and Ti3": "10 Ti (2 at 2.60 to 2.76 and 8 at 3.19 to 3.27 Å), 2 Hf at 2.95 to 2.97 Å and 2 Sn at 2.94 to 2.96 Å", "Ti2 and Ti4": "10 Ti (2 at 2.55 to 2.66 and 8 at 3.21 to 3.26 Å) and 4 Sn at 2.91 to 2.96 Å", "Ti5": "10 Ti (2 at 2.63 to 2.67 and 8 at 3.19 to 3.26 Å), 1 Hf at 2.92 Å and 3 Sn (2 at 2.94 and 1 at 2.97 Å)", "Sn1 and Sn2": "12 Ti at 2.91 to 2.97 Å [icosahedron]"}, "lowest_mixture_of_other_formulas": [{"formula": "Ti3Sn", "space_group": "Pm-3n", "share_of_atoms": 0.75, "formation_energy_eV_per_atom": -0.344, "structure_is_by_analogy": true}, {"formula": "HfTi2", "space_group": "P6/mmm", "share_of_atoms": 0.188, "formation_energy_eV_per_atom": -0.017, "structure_is_from": "OQMD"}, {"formula": "Ti", "share_of_atoms": 0.062}], "energy_above_that_mixture_meV_per_atom": 49}, "notes_on_the_results": {"notes": ["The magnetic order is undecided, since the lowest states are too close to rank with confidence.", "In its magnetic order, a distortion shifts atoms by up to 0.02 Å, which is averaged out in the structure that is given."]}, "run_times": {"relaxation_and_ground_state": ["The learned potential PET-MAD, first guess at the structure, which DFT may not use (16 atoms): 12 s on 4 vCPUs (AMD EPYC).", "r²SCAN single point, 2 runs (16 atoms): 26 s (36 k-points, spin-polarised) and 27 s (180 k-points, light settings) on 4 vCPUs (Intel Xeon).", "r²SCAN single point, 57 runs (spin-polarised): from 10 s to 3.6 min (both of those: 16 atoms, 180 k-points, light settings) on 16 vCPUs, summing to 51 min.", "r²SCAN relaxation, 7 runs (spin-polarised): from 42 s (16 atoms, 144 k-points, 2 steps) to 3.4 min (32 atoms, 64 k-points, 5 steps) on 16 vCPUs (Intel Xeon), summing to 13 min.", "r²SCAN single point, 7 runs (spin-polarised, light settings): from 37 s to 3.5 min (both of those: 32 atoms, 84 k-points) on 16 vCPUs, summing to 17 min.", "r²SCAN single point with band energies (32 atoms, 160 k-points, bands at 140 k-points, spin-polarised): 2.2 min on 16 vCPUs (AMD EPYC).", "r²SCAN single point with density of states (32 atoms, 36 k-points, 288-point k-mesh for the density of states, spin-polarised): 1.7 min on 16 vCPUs (Intel Xeon).", "r²SCAN+SOC single point with density of states (32 atoms, 36 k-points, 288-point k-mesh for the density of states): 7.6 min on 16 vCPUs (Intel Xeon).", "Together these used 25 vCPU-hours."]}}